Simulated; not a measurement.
{"step": "Co(cyclo[C(CHCH3)CHCHCHCH])* → Co* + cyclo[C(CHCH3)CHCHCHCH]*", "face": "Co(0001)", "about": "Part of a network of reactions for the thermal atomic layer deposition of Co on itself. The slab was cut from the crystal at rev-vdW-DF2's lattice (a = 2.478, c = 4.003 Å), and is 6.0 Å thick, with its lowest 50% of atoms held. It's a magnet in rev-vdW-DF2, with up to 1.7 μB on an atom, and the learned potentials that proposed its structures take no spin. In rev-vdW-DF2's tests of this slab with Cl, CO and an adatom, a finer k-mesh than the energies' moved an energy of adsorption by up to 0.02 eV (1.2%), a wider cell (where the site was the same) by 0.01 eV (0.7%), and more held layers by 0.02 eV (0.9%), where the percentages are of those energies' mean size. r²SCAN+rVV10 makes the clean slab a stronger magnet than rev-vdW-DF2 does (1.80 μB an atom against 1.67), and can stand apart on it: counted from CH₄ and H₂, it puts a C atom 0.67 eV higher, against at most 0.13 on the pure metals without spin.", "method": "Plane-wave PAW DFT in our DFT code. rev-vdW-DF2 made the structures and vibrations, from starts that learned potentials proposed, and r²SCAN+rVV10, optB88-vdW and RPBE are single points on those structures. optB88-vdW is close kin to rev-vdW-DF2, so their agreement shows little, and RPBE has no dispersion, so it binds large fragments too weakly. A star marks what is adsorbed. Each fragment is alone in its cell on a clean face, where a film that grows is crowded and rough. Energies are electronic, with no zero-point energy unless they say so. The slab is Co64, with its lowest 32 atoms held, in a cell of 0.85 nm² by 22.5 Å, with a dipole correction. Its k-mesh is 2×2 shifted for structures and 3×3 shifted for energies, which are extrapolated from a Gaussian smearing of 0.2 eV. Each energy had a search for lower electronic states. rev-vdW-DF2's also tested for a magnet, and the other methods have spin only where it found one. Wavenumbers are with the slab held still, so by the reduced mass the stretch of a bond to one of its atoms is too low, by up to about half where that atom is much the lighter. Reactants and products are each at their lowest found, and apart, from runs that aren't among those timed here. Atoms count as bonded within 1.22 times the sum of their covalent radii plus 0.1 Å, and hollows of different stacking aren't told apart.", "search": "The learned potential PET-MAD began 64 scans, and refined the lowest, which it also tried at 24 other places. Another learned potential climbed from 32 copies of the lowest tops. DFT tried 3 of the lowest paths, and a lower one may exist. Moves between sites and conformers are taken to be faster than the step. One calculator jumped between all these structures, which is the likely cause of any warning on its trajectory's energy.", "known_errors": ["Against 15 barriers of small molecules on Ru, Rh, Ir and NiAl, derived from measurements (three are those of functionals that match molecular beams, one of them RPBE), the mean absolute error was 0.41 eV (46% of the mean size) in rev-vdW-DF2, 0.50 (55%) in r²SCAN+rVV10, 0.35 (39%) in optB88-vdW and 0.16 (18%) in RPBE. On average rev-vdW-DF2 put the 7 from the gas 0.56 eV (77%) too low, the 5 splittings on the surface 0.29 eV (31%) too low and the 3 recombinations 0.28 eV (22%) too high. In rev-vdW-DF2, 29 differences between them of over 0.2 eV (0.87 on average) were 58% off, and 86% had the right sign. So rev-vdW-DF2 missed our pass mark (0.2 eV and 25%, with differences under 50% off and 85% right in sign). RPBE met it. Trends between faces are barely tested. No measured case had a halogen, a precursor or a large ligand, or was on Mo or a silicide.", "In all 26 whole reactions that were checked against tabulated enthalpies (of metal halides, carbonyls and RuO₄), all four methods put the way from the gaseous precursor to the film too far uphill, by a mean 1.6 to 1.9 eV a molecule (47% to 57% of the mean size). Their spread doesn't show this error, and how it's shared among the steps is unknown.", "A random 162 steps were searched again on PET-MAD alone, about three times as hard and from another seed. In rev-vdW-DF2 its top was over 0.1 eV lower (about 14% of a typical barrier) in 24, and that much higher in 11. Only 10 of the lower ones were converged saddles that lead to the products, and those were at most 0.5 eV lower.", "As a test of the program alone, VASP made r²SCAN+rVV10 single points on the same structures for 1099 steps of smaller fragments without spin. Its barriers differed from our DFT code's by a mean 0.004 eV (0.6% of their mean size), and by at most 0.03."], "outcome": "The top is a saddle that was converged on DFT's forces, with a negative curvature along its mode. DFT relaxations from its two sides gave the structures before and after it. Those could stop at 0.05 eV/Å, so either may be a shelf and no true minimum.", "top_above_the_reactants_eV": {"rev-vdW-DF2": 0.2, "r²SCAN+rVV10": 0.23, "optB88-vdW": 0.18, "RPBE": 0.35, "range": "0.17 eV, 71% of their mean size (0.05 eV without RPBE)"}, "reaction_energy_eV": {"rev-vdW-DF2": -0.12, "r²SCAN+rVV10": 0.02, "optB88-vdW": -0.15, "RPBE": -0.04, "range": "0.17 eV, of values near zero (0.17 eV without RPBE)", "signs": "too near zero to tell"}, "rates": {"about": "By transition-state theory, at kT/h over the highest in free energy of the top and the two sides, with no tunnelling, diffusion or count of equivalent paths. Where two fragments meet, a constant is per site, and is to be multiplied by both coverages. The adsorbate's atoms vibrate harmonically on a rigid slab, with imaginary modes and those under 50 cm⁻¹ raised to that, which understates the entropy of what is loosely bound.", "°C": [200, 300, 400], "forward": {"rev-vdW-DF2_zero_point_change_to_the_top_eV": -0.01, "rev-vdW-DF2_prefactor_over_the_top_at_300_°C_per_s": "2.1e+12", "log10_rate_constant_per_s": {"rev-vdW-DF2": [10.2, 10.6, 10.9], "r²SCAN+rVV10": [9.9, 10.3, 10.6], "optB88-vdW": [10.4, 10.8, 11.0], "RPBE": [8.7, 9.3, 9.8], "range": [1.7, 1.5, 1.2], "range_without_RPBE": [0.5, 0.5, 0.4]}}, "backward": {"rev-vdW-DF2_zero_point_change_to_the_top_eV": -0.02, "rev-vdW-DF2_prefactor_over_the_top_at_300_°C_per_s": "2.5e+12", "log10_rate_constant_per_s": {"rev-vdW-DF2": [9.2, 9.8, 10.2], "r²SCAN+rVV10": [10.3, 10.7, 11.0], "optB88-vdW": [9.1, 9.7, 10.1], "RPBE": [8.5, 9.2, 9.7], "range": [1.8, 1.5, 1.3], "range_without_RPBE": [1.2, 1.0, 0.9]}}}, "in_rev-vdW-DF2": {"apart": {"Co(cyclo[C(CHCH3)CHCHCHCH])*": "Co to 4 Co; C to 1 Co (×5)", "Co*": "Co to 3 Co", "cyclo[C(CHCH3)CHCHCHCH]*": "C to 1 Co (×5)"}, "along_the_path": {"before": {"eV_against_the_top_on_the_structures_mesh": -0.17, "parting_Co1–C6_Å": 1.97, "bonded": "Co to 4 Co; C to 1 Co (×5)"}, "top": {"eV_against_the_top_on_the_structures_mesh": 0.0, "parting_Co1–C6_Å": 2.53, "bonded": "Co to 4 Co; C to 1 Co (×6)"}, "after": {"eV_against_the_top_on_the_structures_mesh": -0.03, "parting_Co1–C6_Å": 3.1, "bonded": "Co to 3 Co; C to 1 Co (×5)"}}, "at_the_top": {"bonds_to_the_slab_Å": {"Co1–Co(s)": [2.19, 2.19, 2.46, 2.62], "C6–Co(s)": [2.08], "C8–Co(s)": [2.37], "C9–Co(s)": [2.02], "C11–Co(s)": [2.12], "C13–Co(s)": [2.14], "C15–Co(s)": [2.01]}, "own_bonds_Å": {"C2–C6": 1.52, "C6–C8": 1.46, "C8–C9": 1.46, "C9–C11": 1.47, "C11–C13": 1.45, "C8–C15": 1.47, "C13–C15": 1.47}, "bader_charge_e": -0.52, "bader_charges_e": {"Co1": 0.13, "C2": 0.01, "C6": -0.17, "C8": -0.1, "C9": -0.15, "C11": -0.14, "C13": -0.15, "C15": -0.14}, "work_function_eV": {"clean": 5.21, "with_it": 3.77}, "d_band_centre_of_the_bonded_atoms_when_clean_eV": -1.39, "moment_of_the_cell_μB": {"clean": 106.89, "with_it": 106.45}, "largest_move_of_a_slab_atom_Å": 0.31, "wavenumbers_cm-1": "23i 63 70 83 146 185 204 240 253 257 276 362 417 433 563 585 601 726 736 737 770 844 854 862 941 956 965 1010 1021 1036 1145 1186 1246 1279 1292 1333 1362 1367 1393 1432 2792 2903 2941 2978 3051 3062 3069 3078", "structure_Å": "Co1 0.00 0.00 1.65; C2 -1.06 1.97 3.19; H3 -0.78 2.92 2.72; H4 -1.43 2.16 4.22; H5 -0.11 1.40 3.32; C6 -2.10 1.21 2.37; H7 -2.33 0.21 2.78; C8 -3.33 1.92 2.06; C9 -3.52 3.37 2.05; H10 -2.82 4.06 2.53; C11 -4.96 3.64 2.04; H12 -5.39 4.55 2.46; C13 -5.65 2.37 2.02; H14 -6.66 2.23 2.43; C15 -4.66 1.30 2.02; H16 -4.84 0.34 2.51; Co(s) -0.86 -1.07 -0.07; Co(s) -1.95 1.13 0.30; Co(s) 1.65 -0.97 0.09; Co(s) 0.48 1.26 -0.08; Co(s) -3.22 3.33 0.04; Co(s) -5.76 3.31 0.10; Co(s) -4.50 1.10 0.03"}}, "doubts": ["Some of these results are doubtful; see the notes after them."], "notes_on_the_results": {"doubts": ["Co(cyclo[C(CHCH3)CHCHCHCH])* has a ring that lies on the slab, and holds its Co by only one carbon, so it's well on the way to splitting.", "The top changes the cell's moment by -0.4 μB in rev-vdW-DF2, but by +1.9 in r²SCAN+rVV10, so their magnetic states may differ."]}, "run_times": ["a search for a fragment's poses with the learned potential PET-MAD (80 atoms): 874 s on 16 vCPUs (AMD EPYC).", "a search for a step's saddles with the learned potential PET-MAD (80 atoms): 3,731 s on 16 vCPUs (Intel Xeon).", "rev-vdW-DF2 search for a saddle and its ends in our DFT code, with the learned potential PET-MAD choosing the steps, 2 runs (80 atoms): 627 to 4,853 s each on 16 vCPUs (AMD EPYC, Intel Xeon).", "rev-vdW-DF2 relaxation of a slab in our DFT code (64 atoms): 82 s on 16 vCPUs (Intel Xeon).", "rev-vdW-DF2 single point on a slab in our DFT code, with a search for lower electronic states, 3 runs (64 to 80 atoms): 138 to 294 s each on 16 vCPUs (Intel Xeon).", "r²SCAN+rVV10 single point on a slab in our DFT code, with a search for lower electronic states, 2 runs (64 to 80 atoms): 241 to 844 s each on 16 vCPUs (AMD EPYC, Intel Xeon).", "optB88-vdW single point on a slab in our DFT code, with a search for lower electronic states, 2 runs (64 to 80 atoms): 147 to 277 s each on 16 vCPUs (AMD EPYC, Intel Xeon).", "RPBE single point on a slab in our DFT code, with a search for lower electronic states, 2 runs (64 to 80 atoms): 124 to 190 s each on 16 vCPUs (AMD EPYC).", "searches for saddles and their ends with a learned potential, and not DFT (80 atoms): 24 s on one shared H100.", "rev-vdW-DF2 force constants of an adsorbate by finite differences in our DFT code, 3 runs (80 atoms): 743 to 1,484 s each on 16 vCPUs (AMD EPYC, Intel Xeon)."]}